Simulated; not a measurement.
{"material": "NbSi₂ on GaN(0001)", "family": "contacts to nitride semiconductors", "design": {"semiconductor": "GaN", "face": "(0001)", "contact": "NbSi2"}, "name": "NbSi₂ on GaN(0001)", "semiconductor": "GaN", "semiconductor_face": "(0001)", "contact": "NbSi2", "contact_structure": "CrSi₂ type", "contact_space_group": "P6_222", "spin": "none, so any magnetic order is left out", "terminating_element": null, "segregated_element": null, "method": "Periodic cells of alternating semiconductor and contact, each with two interfaces and its own orientation of the contact, which takes the strain. The learned potential PET-MAD chose each cell's endings and arrangement. Our DFT code then relaxed all but the semiconductor's middle in r²SCAN (PAW, 480 eV). A barrier joins r²SCAN's Fermi level to the bulk's HSE06 band edges through the electrostatic potential in that middle, with spin–orbit coupling in the valence edge. It is the named face's, and the interface energy is the mean of that face's and the opposite one's. The interface energy is against the bulk semiconductor and the strained contact, whose strain energy is the learned potential's, at the chemical potentials given, and against the pure element for any added atoms. A relaxation has settled once its forces are under 0.12 eV/Å and the next step promises under 0.03 eV, or once they are under 0.35 eV/Å and two steps have gained under 0.03 eV.", "check_against_measurements": {"summary": "This method failed its comparison with measurements on such contacts. Against published electron barriers of 13 contacts on GaN and AlN, it was 1.16 eV off (root mean square), though studies of n-type and p-type layers differ by more than that among themselves. Within one study, the difference between two contacts was 1.00 eV off, which is worse than the 0.42 eV of predicting none. AlGaN₂, BN, most compounds and interface energies are unchecked. That comparison came before the search was made to favour stoichiometric faces, and a rerun of most of its cases was still worse than predicting none. The calculated gaps of GaN and AlN are 3.15 and 5.61 eV, against a measured 3.43 (Liu et al., MRS Proceedings) and 6.02 (Physical Review B 82, 075208, 2010). So these values are this method's, and aren't known to be a real contact's.", "properties": {}}, "notes": ["on this polar face the barrier is rough, as the potential's slope in the semiconductor's middle is followed in a straight line to the face", "every interface is clean and at 0 K; the search lets the outer 3 to 4 Å of each crystal mix, which for a reactive metal can take up most or all of the contact, as that may be only 11 Å thick", "the search is short and can miss the lowest arrangement, and the barriers have no image lowering or band bending", "the k-mesh is shifted to leave out the zone's centre, so states at a band's very edge aren't sampled; a negative barrier means that the Fermi level lies in the band, and its size is rough", "VASP supplied the band edges' small steps from the k-mesh to the true extrema, and the spin–orbit shift", "the search could add or remove outer atoms, so the element that meets the contact needn't be the one that usually ends this face"], "caution": "Some of these results are doubtful; see the notes after them.", "electron_barrier_eV": 0.1, "hole_barrier_eV": 3.06, "hse06_band_gap_eV": 3.15, "interface_energy_J_per_m2": 1.45, "values_are": "means over the cells", "cells_without_a_result": 0, "barrier_standard_error_eV": 0.2, "barrier_standard_error_is": "from these cells' scatter", "chemical_potentials_against_the_elements_eV": {"Ga": -0.65, "N": -0.65, "Nb": -0.8, "Si": -0.4}, "cells": [{"contact_face": "(0001)", "contact_strains_percent": [1.6, 1.6], "area_angstrom2": 61.6, "formula": "Ga56N64Nb24Si45", "electron_barrier_eV": 0.3, "hole_barrier_eV": 2.86, "interface_energy_J_per_m2": 1.4, "rough_electron_barrier_at_the_opposite_face_eV": 0.64, "k_mesh": [4, 4, 1], "largest_force_eV_per_angstrom": 0.094, "relaxation_settled": true, "thickest_mixed_layer_angstrom": 0.4, "contact_atoms": 69, "contact_atoms_over_3.6_angstrom_from_the_semiconductors": 41, "structure_from_the_learned_potential": {"lattice_angstrom": [[-1.594, 8.284, 0.0], [-6.377, -5.523, 0.0], [0.987, 0.751, 38.939]], "species": ["Si", "Si", "Si", "Nb", "Si", "Si", "Nb", "Si", "Nb", "N", "Nb", "Nb", "Nb", "Si", "Si", "Si", "Si", "N", "N", "N", "N", "N", "N", "N", "Ga", "Ga", "Ga", "Ga", "Ga", "Ga", "Ga", "N", "N", "N", "N", "N", "N", "N", "Ga", "Ga", "Ga", "Ga", "Ga", "Ga", "Ga", "N", "N", "N", "N", "N", "N", "N", "Ga", "Ga", "Ga", "Ga", "Ga", "Ga", "Ga", "N", "N", "N", "N", "N", "N", "N", "Ga", "Ga", "Ga", "Ga", "Ga", "Ga", "Ga", "N", "N", "N", "N", "N", "N", "N", "Ga", "Ga", "Ga", "Ga", "Ga", "Ga", "Ga", "N", "N", "N", "N", "N", "N", "N", "Ga", "Ga", "Ga", "Ga", "Ga", "Ga", "Ga", "N", "N", "N", "N", "N", "N", "N", "Ga", "Ga", "Ga", "Ga", "Ga", "Ga", "Ga", "N", "Ga", "N", "N", "N", "N", "N", "Ga", "Ga", "Ga", "Ga", "Ga", "Ga", "N", "N", "N", "N", "N", "N", "N", "Si", "Si", "Nb", "Nb", "N", "Nb", "Si", "Si", "Si", "Si", "Si", "Nb", "Nb", "Si", "Si", "Nb", "Si", "Si", "Nb", "Nb", "Nb", "Si", "Si", "Si", "Si", "Si", "Si", "Si", "Si", "Si", "Nb", "Nb", "Nb", "Si", "Si", "Si", "Si", "Si", "Si", "Nb", "Nb", "Nb", "Si", "Si", "Si", "Nb", "Nb", "Nb", "Si", "Si", "Si", "Si", "Si", "Si"], "cartesian_positions_angstrom": [[-5.383, -2.453, -15.005], [-2.039, 6.604, -14.937], [-3.653, 1.895, -14.912], [-6.339, 2.918, -14.94], [-1.085, 1.133, -14.913], [-4.257, 4.762, -14.876], [-3.133, -0.81, -14.797], [-5.754, 0.088, -14.714], [-1.607, 3.84, -14.69], [-6.378, 3.324, -12.9], [-4.35, -3.007, -12.808], [-0.36, -0.195, -12.803], [-4.267, 3.123, -12.773], [-7.02, 0.204, -12.651], [-3.016, 0.424, -12.485], [-1.614, 2.362, -12.457], [-3.201, 5.593, -12.421], [-6.428, -0.009, -10.91], [-4.763, -2.758, -10.756], [-3.214, 0.029, -10.719], [-1.548, 2.746, -10.678], [-4.714, 2.763, -10.672], [-0.038, -0.021, -10.65], [-3.188, 5.525, -10.611], [-6.362, 1.866, -10.141], [-4.82, -0.913, -10.148], [-6.328, -3.713, -10.048], [-1.574, 4.587, -10.039], [-4.789, 4.585, -9.995], [-1.608, -0.901, -9.987], [-3.181, 1.855, -9.969], [-4.795, -0.908, -8.182], [-6.367, 1.828, -8.162], [-1.581, 4.598, -8.111], [-6.36, -3.679, -8.107], [-4.786, 4.605, -8.079], [-1.61, -0.92, -8.068], [-3.173, 1.841, -8.06], [-7.955, 2.756, -7.469], [-6.368, 0.011, -7.468], [-4.784, -2.74, -7.46], [-4.794, 2.754, -7.451], [-3.183, 5.517, -7.441], [-3.207, -0.006, -7.443], [-1.571, 2.758, -7.436], [-4.781, -2.752, -5.519], [-6.373, 0.001, -5.526], [-3.195, -0.003, -5.508], [-4.786, 2.76, -5.511], [0.005, -0.002, -5.522], [-1.589, 2.761, -5.504], [-3.183, 5.519, -5.507], [-6.37, -3.684, -4.863], [-1.588, 4.603, -4.86], [-4.785, -0.919, -4.856], [-6.377, 1.84, -4.861], [-1.591, -0.919, -4.865], [-3.189, 1.842, -4.862], [-4.783, 4.604, -4.864], [-6.377, -3.682, -2.917], [-1.594, 4.602, -2.917], [-4.783, -0.92, -2.917], [-6.377, 1.841, -2.917], [-1.594, -0.92, -2.917], [-3.188, 1.841, -2.917], [-4.783, 4.602, -2.917], [-4.783, -2.761, -2.277], [-6.377, 0.0, -2.277], [-3.188, 0.0, -2.277], [-4.783, 2.761, -2.277], [0.0, 0.0, -2.277], [-1.594, 2.761, -2.277], [-3.188, 5.522, -2.277], [-4.783, -2.761, -0.32], [-6.377, 0.0, -0.32], [-3.188, 0.0, -0.32], [-4.783, 2.761, -0.32], [0.0, 0.0, -0.32], [-1.594, 2.761, -0.32], [-3.188, 5.522, -0.32], [-6.377, -3.682, 0.32], [-1.594, 4.602, 0.32], [-4.783, -0.92, 0.32], [-6.377, 1.841, 0.32], [-1.594, -0.92, 0.32], [-3.188, 1.841, 0.32], [-4.783, 4.602, 0.32], [-6.377, -3.682, 2.277], [-1.594, 4.602, 2.277], [-4.783, -0.92, 2.277], [-6.377, 1.841, 2.277], [-1.594, -0.92, 2.277], [-3.188, 1.841, 2.277], [-4.783, 4.602, 2.277], [-4.783, -2.761, 2.917], [-6.377, 0.0, 2.917], [-3.188, 0.0, 2.917], [-4.783, 2.761, 2.917], [0.0, 0.0, 2.917], [-1.594, 2.761, 2.917], [-3.188, 5.522, 2.917], [-4.768, -2.779, 4.891], [-6.396, 0.001, 4.893], [-3.202, 0.001, 4.873], [-4.774, 2.779, 4.902], [0.004, 0.003, 4.89], [-1.594, 2.764, 4.886], [-3.192, 5.51, 4.908], [-6.377, -3.666, 5.476], [-1.602, 4.59, 5.534], [-4.798, -0.935, 5.465], [-6.358, 1.847, 5.473], [-1.607, -0.922, 5.444], [-3.186, 1.84, 5.492], [-4.776, 4.607, 5.568], [-1.603, -0.89, 7.413], [-6.379, -5.509, 7.865], [-4.825, -0.957, 7.407], [-3.191, 1.816, 7.451], [-6.381, -3.678, 7.466], [-6.357, 1.872, 7.484], [-1.597, 4.558, 7.547], [-3.246, -0.039, 8.001], [-6.369, 0.008, 8.036], [-1.612, 2.683, 8.155], [-4.727, 2.741, 8.155], [-4.827, -2.749, 8.147], [-3.12, 5.601, 8.144], [-4.755, 4.629, 7.636], [-3.558, -0.246, 9.9], [-6.285, 0.272, 9.976], [-2.665, 6.257, 9.969], [-1.608, 2.342, 10.106], [-4.503, 2.418, 10.129], [-5.18, -2.683, 10.081], [-4.76, 0.758, 10.727], [-7.559, 1.116, 10.791], [-5.76, 3.932, 11.105], [-6.787, -1.662, 10.982], [-7.586, 2.857, 10.807], [-1.729, 0.139, 10.992], [-4.063, -1.632, 10.961], [-3.01, 2.752, 11.057], [-3.616, 5.47, 11.2], [-7.221, 0.326, 13.061], [-2.468, 1.406, 13.115], [-6.158, -5.093, 13.144], [-4.581, -0.436, 13.17], [-5.206, 2.24, 13.174], [-1.956, -1.372, 13.173], [-3.031, 4.09, 13.207], [-4.042, -3.168, 13.295], [-6.73, -2.375, 13.329], [-3.785, 1.82, 15.336], [-5.386, -2.785, 15.42], [-2.179, 6.414, 15.322], [-3.256, -0.998, 15.381], [-6.449, 2.672, 15.345], [-1.672, 3.583, 15.405], [-5.928, 0.052, 15.363], [-1.13, 0.954, 15.364], [-4.338, 4.653, 15.383], [-4.916, 0.915, 17.532], [-6.524, -3.693, 17.552], [-3.306, 5.529, 17.537], [-6.978, -0.945, 17.539], [-2.193, -0.024, 17.542], [-5.389, 3.653, 17.53], [-4.243, -1.872, 17.566], [-7.444, 1.782, 17.538], [-2.68, 2.701, 17.552], [-6.775, -2.369, 19.708], [-1.969, -1.452, 19.708], [-5.165, 2.224, 19.7], [-4.584, -0.483, 19.732], [-6.184, -5.089, 19.72], [-2.986, 4.115, 19.724], [-2.4, 1.405, 19.728], [-3.988, -3.205, 19.702], [-7.173, 0.476, 19.723], [-3.8, 1.82, 21.884], [-5.381, -2.788, 21.846], [-2.184, 6.413, 21.884], [-3.204, -0.975, 21.897], [-6.423, 2.651, 21.858], [-1.621, 3.614, 21.942], [-5.94, 0.037, 21.962], [-1.142, 0.95, 21.927], [-4.317, 4.662, 21.874]]}, "structure_relaxed_in_r2scan": {"lattice_angstrom": [[-1.594, 8.284, 0.0], [-6.377, -5.523, 0.0], [1.006, 0.763, 38.983]], "species": ["Si", "Si", "Si", "Nb", "Si", "Si", "Nb", "Si", "Nb", "N", "Nb", "Nb", "Nb", "Si", "Si", "Si", "Si", "N", "N", "N", "N", "N", "N", "N", "Ga", "Ga", "Ga", "Ga", "Ga", "Ga", "Ga", "N", "N", "N", "N", "N", "N", "N", "Ga", "Ga", "Ga", "Ga", "Ga", "Ga", "Ga", "N", "N", "N", "N", "N", "N", "N", "Ga", "Ga", "Ga", "Ga", "Ga", "Ga", "Ga", "N", "N", "N", "N", "N", "N", "N", "Ga", "Ga", "Ga", "Ga", "Ga", "Ga", "Ga", "N", "N", "N", "N", "N", "N", "N", "Ga", "Ga", "Ga", "Ga", "Ga", "Ga", "Ga", "N", "N", "N", "N", "N", "N", "N", "Ga", "Ga", "Ga", "Ga", "Ga", "Ga", "Ga", "N", "N", "N", "N", "N", "N", "N", "Ga", "Ga", "Ga", "Ga", "Ga", "Ga", "Ga", "N", "Ga", "N", "N", "N", "N", "N", "Ga", "Ga", "Ga", "Ga", "Ga", "Ga", "N", "N", "N", "N", "N", "N", "N", "Si", "Si", "Nb", "Nb", "N", "Nb", "Si", "Si", "Si", "Si", "Si", "Nb", "Nb", "Si", "Si", "Nb", "Si", "Si", "Nb", "Nb", "Nb", "Si", "Si", "Si", "Si", "Si", "Si", "Si", "Si", "Si", "Nb", "Nb", "Nb", "Si", "Si", "Si", "Si", "Si", "Si", "Nb", "Nb", "Nb", "Si", "Si", "Si", "Nb", "Nb", "Nb", "Si", "Si", "Si", "Si", "Si", "Si"], "cartesian_positions_angstrom": [[-5.474, -2.412, -15.01], [-2.136, 6.641, -14.95], [-3.769, 1.976, -14.914], [-6.466, 3.011, -14.979], [-1.177, 1.085, -14.94], [-4.35, 4.818, -14.867], [-3.26, -0.768, -14.833], [-5.891, 0.074, -14.723], [-1.752, 3.884, -14.673], [-6.35, 3.254, -12.892], [-4.457, -3.036, -12.828], [-0.349, -0.178, -12.829], [-4.304, 3.194, -12.759], [-7.008, 0.225, -12.643], [-3.004, 0.363, -12.477], [-1.594, 2.327, -12.478], [-3.179, 5.709, -12.448], [-6.428, -0.002, -10.882], [-4.776, -2.754, -10.733], [-3.212, 0.032, -10.69], [-1.563, 2.734, -10.678], [-4.719, 2.769, -10.65], [-0.034, -0.008, -10.609], [-3.175, 5.516, -10.604], [-6.371, 1.87, -10.14], [-4.823, -0.911, -10.15], [-6.339, -3.708, -10.046], [-1.578, 4.578, -10.048], [-4.79, 4.601, -10.018], [-1.594, -0.905, -10.001], [-3.184, 1.855, -9.974], [-4.793, -0.91, -8.163], [-6.367, 1.828, -8.14], [-1.58, 4.593, -8.103], [-6.362, -3.678, -8.084], [-4.786, 4.606, -8.071], [-1.61, -0.924, -8.056], [-3.174, 1.842, -8.046], [-7.959, 2.754, -7.477], [-6.368, 0.007, -7.474], [-4.783, -2.742, -7.465], [-4.793, 2.757, -7.46], [-3.182, 5.515, -7.454], [-3.205, -0.008, -7.451], [-1.572, 2.757, -7.439], [-4.78, -2.753, -5.509], [-6.373, 0.0, -5.517], [-3.195, -0.004, -5.501], [-4.786, 2.761, -5.505], [0.005, -0.003, -5.514], [-1.589, 2.761, -5.494], [-3.182, 5.517, -5.502], [-6.37, -3.685, -4.872], [-1.588, 4.602, -4.868], [-4.785, -0.92, -4.864], [-6.377, 1.84, -4.87], [-1.591, -0.921, -4.875], [-3.19, 1.841, -4.872], [-4.782, 4.603, -4.873], [-6.377, -3.682, -2.917], [-1.594, 4.602, -2.917], [-4.783, -0.92, -2.917], [-6.377, 1.841, -2.917], [-1.594, -0.92, -2.917], [-3.188, 1.841, -2.917], [-4.783, 4.602, -2.917], [-4.783, -2.761, -2.277], [-6.377, 0.0, -2.277], [-3.188, 0.0, -2.277], [-4.783, 2.761, -2.277], [0.0, 0.0, -2.277], [-1.594, 2.761, -2.277], [-3.188, 5.522, -2.277], [-4.783, -2.761, -0.32], [-6.377, 0.0, -0.32], [-3.188, 0.0, -0.32], [-4.783, 2.761, -0.32], [0.0, 0.0, -0.32], [-1.594, 2.761, -0.32], [-3.188, 5.522, -0.32], [-6.377, -3.682, 0.32], [-1.594, 4.602, 0.32], [-4.783, -0.92, 0.32], [-6.377, 1.841, 0.32], [-1.594, -0.92, 0.32], [-3.188, 1.841, 0.32], [-4.783, 4.602, 0.32], [-6.377, -3.682, 2.277], [-1.594, 4.602, 2.277], [-4.783, -0.92, 2.277], [-6.377, 1.841, 2.277], [-1.594, -0.92, 2.277], [-3.188, 1.841, 2.277], [-4.783, 4.602, 2.277], [-4.783, -2.761, 2.917], [-6.377, 0.0, 2.917], [-3.188, 0.0, 2.917], [-4.783, 2.761, 2.917], [0.0, 0.0, 2.917], [-1.594, 2.761, 2.917], [-3.188, 5.522, 2.917], [-4.764, -2.785, 4.878], [-6.371, 0.002, 4.863], [-3.175, -0.014, 4.871], [-4.767, 2.774, 4.879], [0.007, -0.009, 4.868], [-1.583, 2.747, 4.862], [-3.18, 5.509, 4.895], [-6.369, -3.693, 5.503], [-1.574, 4.579, 5.502], [-4.782, -0.938, 5.471], [-6.36, 1.85, 5.494], [-1.576, -0.931, 5.517], [-3.181, 1.833, 5.494], [-4.768, 4.601, 5.571], [-1.56, -0.933, 7.489], [-6.335, -5.502, 8.116], [-4.795, -0.948, 7.402], [-3.182, 1.807, 7.438], [-6.37, -3.698, 7.447], [-6.344, 1.866, 7.436], [-1.538, 4.543, 7.452], [-3.206, -0.048, 8.018], [-6.346, 0.021, 8.031], [-1.59, 2.69, 8.12], [-4.74, 2.722, 8.145], [-4.837, -2.743, 8.14], [-3.072, 5.51, 8.132], [-4.752, 4.613, 7.608], [-3.558, -0.171, 9.919], [-6.301, 0.328, 9.967], [-2.456, 5.529, 9.995], [-1.726, 2.43, 10.052], [-4.623, 2.502, 10.128], [-5.238, -2.558, 10.06], [-4.81, 0.804, 10.75], [-7.687, 1.179, 10.67], [-6.071, 3.96, 11.025], [-7.011, -1.507, 10.948], [-7.823, 2.798, 10.069], [-1.824, 0.4, 11.024], [-4.085, -1.582, 10.966], [-3.125, 2.774, 11.076], [-3.697, 5.478, 11.216], [-7.321, 0.428, 13.016], [-2.523, 1.5, 13.187], [-6.233, -5.038, 13.218], [-4.671, -0.377, 13.161], [-5.298, 2.31, 13.208], [-2.012, -1.3, 13.137], [-3.13, 4.125, 13.229], [-4.157, -3.089, 13.235], [-6.84, -2.302, 13.303], [-3.882, 1.862, 15.367], [-5.483, -2.729, 15.414], [-2.276, 6.443, 15.338], [-3.328, -0.955, 15.356], [-6.542, 2.69, 15.366], [-1.762, 3.633, 15.413], [-6.01, 0.099, 15.358], [-1.235, 1.009, 15.374], [-4.449, 4.699, 15.388], [-5.013, 0.964, 17.551], [-6.612, -3.646, 17.57], [-3.417, 5.562, 17.55], [-7.062, -0.901, 17.554], [-2.28, 0.017, 17.558], [-5.486, 3.697, 17.55], [-4.335, -1.83, 17.569], [-7.547, 1.824, 17.552], [-2.761, 2.748, 17.572], [-6.878, -2.336, 19.739], [-2.079, -1.424, 19.729], [-5.264, 2.259, 19.731], [-4.683, -0.437, 19.74], [-6.289, -5.052, 19.744], [-3.081, 4.16, 19.744], [-2.502, 1.451, 19.755], [-4.079, -3.144, 19.726], [-7.266, 0.514, 19.745], [-3.913, 1.856, 21.949], [-5.481, -2.748, 21.887], [-2.287, 6.465, 21.912], [-3.311, -0.939, 21.914], [-6.512, 2.708, 21.899], [-1.731, 3.661, 21.967], [-6.041, 0.069, 21.975], [-1.257, 0.984, 21.954], [-4.415, 4.717, 21.896]]}}, {"contact_face": "(0001)", "contact_strains_percent": [1.6, 1.6], "area_angstrom2": 61.6, "formula": "Ga56N65Nb21Si39", "electron_barrier_eV": -0.1, "hole_barrier_eV": 3.26, "interface_energy_J_per_m2": 1.51, "rough_electron_barrier_at_the_opposite_face_eV": 0.6, "k_mesh": [4, 4, 1], "largest_force_eV_per_angstrom": 0.11, "relaxation_settled": true, "thickest_mixed_layer_angstrom": 0.8, "contact_atoms": 60, "contact_atoms_over_3.6_angstrom_from_the_semiconductors": 31, "structure_from_the_learned_potential": {"lattice_angstrom": [[-1.594, -8.284, 0.0], [6.377, -5.523, 0.0], [0.004, -1.899, 37.048]], "species": ["Si", "Si", "Nb", "Nb", "Si", "Si", "Si", "Si", "Nb", "N", "N", "Nb", "Nb", "Nb", "Si", "Si", "Si", "Si", "N", "N", "N", "N", "N", "N", "N", "Ga", "Ga", "Ga", "Ga", "Ga", "Ga", "Ga", "N", "N", "N", "N", "N", "N", "N", "Ga", "Ga", "Ga", "Ga", "Ga", "Ga", "Ga", "N", "N", "N", "N", "N", "N", "N", "Ga", "Ga", "Ga", "Ga", "Ga", "Ga", "Ga", "N", "N", "N", "N", "N", "N", "N", "Ga", "Ga", "Ga", "Ga", "Ga", "Ga", "Ga", "N", "N", "N", "N", "N", "N", "N", "Ga", "Ga", "Ga", "Ga", "Ga", "Ga", "Ga", "N", "N", "N", "N", "N", "N", "N", "Ga", "Ga", "Ga", "Ga", "Ga", "Ga", "Ga", "N", "N", "N", "N", "N", "N", "N", "Ga", "Ga", "Ga", "Ga", "Ga", "Ga", "Ga", "N", "N", "N", "N", "N", "N", "Ga", "Ga", "Ga", "Ga", "Ga", "Ga", "Ga", "N", "N", "N", "N", "N", "N", "N", "Si", "Si", "Si", "Si", "Nb", "N", "Nb", "Nb", "Si", "Si", "Nb", "Si", "Nb", "Nb", "Si", "Si", "Si", "Si", "Si", "Si", "Si", "Nb", "Nb", "Nb", "Si", "Si", "Si", "Si", "Si", "Si", "Nb", "Nb", "Nb", "Si", "Si", "Si", "Si", "Si", "Si", "Nb", "Nb", "Nb", "Si", "Si", "Si"], "cartesian_positions_angstrom": [[3.61, -8.052, -15.042], [-0.642, -4.3, -14.992], [1.554, -6.266, -14.964], [3.138, -10.87, -14.936], [4.211, -5.307, -14.917], [-0.999, -7.122, -14.876], [0.968, -8.969, -14.888], [2.246, -3.722, -14.867], [-0.065, -1.596, -14.832], [4.76, -5.906, -13.196], [1.832, -4.862, -13.173], [1.986, -2.28, -12.865], [4.725, -8.627, -12.855], [-0.338, -5.587, -12.808], [-1.51, -8.215, -12.568], [3.076, -5.921, -12.502], [1.916, -8.351, -12.426], [3.108, -10.604, -12.391], [3.194, -5.577, -10.772], [1.613, -2.729, -10.772], [6.364, -5.531, -10.751], [-0.002, -5.53, -10.708], [4.8, -8.287, -10.714], [3.166, -11.042, -10.65], [1.615, -8.251, -10.634], [0.032, -3.667, -10.111], [3.151, -3.694, -10.087], [0.009, -9.21, -10.048], [4.802, -6.482, -10.05], [4.785, -11.963, -10.041], [1.56, -6.421, -10.004], [3.235, -9.17, -9.97], [3.187, -3.698, -8.144], [0.01, -3.676, -8.148], [4.786, -6.438, -8.12], [0.001, -9.198, -8.116], [4.782, -11.97, -8.113], [1.598, -6.435, -8.087], [3.194, -9.203, -8.061], [1.596, -2.766, -7.468], [-0.004, -5.505, -7.456], [3.181, -11.058, -7.452], [4.806, -8.282, -7.448], [-1.592, -8.283, -7.448], [3.196, -5.521, -7.445], [1.591, -8.279, -7.436], [3.187, -11.049, -5.516], [1.593, -8.283, -5.505], [-0.002, -5.518, -5.518], [4.789, -8.282, -5.512], [3.191, -5.522, -5.512], [1.598, -2.762, -5.526], [0.002, -0.0, -5.514], [3.188, -3.681, -4.859], [0.001, -9.207, -4.86], [4.784, -11.964, -4.86], [3.192, -9.204, -4.863], [1.593, -6.44, -4.86], [0.005, -3.68, -4.859], [4.785, -6.442, -4.858], [3.188, -3.682, -2.917], [0.0, -9.204, -2.917], [4.783, -11.965, -2.917], [3.188, -9.204, -2.917], [1.594, -6.443, -2.917], [0.0, -3.682, -2.917], [4.783, -6.443, -2.917], [3.188, -11.045, -2.277], [1.594, -8.284, -2.277], [0.0, -5.522, -2.277], [4.783, -8.284, -2.277], [3.188, -5.522, -2.277], [1.594, -2.761, -2.277], [0.0, 0.0, -2.277], [3.188, -11.045, -0.32], [1.594, -8.284, -0.32], [0.0, -5.522, -0.32], [4.783, -8.284, -0.32], [3.188, -5.522, -0.32], [1.594, -2.761, -0.32], [0.0, 0.0, -0.32], [3.188, -3.682, 0.32], [0.0, -9.204, 0.32], [4.783, -11.965, 0.32], [3.188, -9.204, 0.32], [1.594, -6.443, 0.32], [0.0, -3.682, 0.32], [4.783, -6.443, 0.32], [3.188, -3.682, 2.277], [0.0, -9.204, 2.277], [4.783, -11.965, 2.277], [3.188, -9.204, 2.277], [1.594, -6.443, 2.277], [0.0, -3.682, 2.277], [4.783, -6.443, 2.277], [3.188, -11.045, 2.917], [1.594, -8.284, 2.917], [0.0, -5.522, 2.917], [4.783, -8.284, 2.917], [3.188, -5.522, 2.917], [1.594, -2.761, 2.917], [0.0, 0.0, 2.917], [3.178, -11.044, 4.908], [1.588, -8.284, 4.882], [-0.01, -5.535, 4.917], [4.784, -8.286, 4.874], [3.188, -5.515, 4.89], [1.617, -2.761, 4.877], [-0.005, -0.001, 4.892], [3.189, -3.686, 5.547], [-0.004, -9.209, 5.498], [4.751, -11.978, 5.5], [3.185, -9.191, 5.498], [1.613, -6.452, 5.479], [0.019, -3.661, 5.444], [4.776, -6.449, 5.494], [0.051, -3.68, 7.415], [4.769, -6.463, 7.444], [-0.025, -9.226, 7.454], [3.171, -9.139, 7.451], [1.591, -6.438, 7.5], [3.204, -3.703, 7.557], [-0.013, -5.513, 7.79], [1.613, -2.762, 8.143], [4.814, -8.305, 8.058], [1.536, -8.284, 8.092], [3.212, -5.564, 8.138], [6.348, -5.579, 8.114], [3.16, -10.951, 8.137], [4.746, -11.969, 7.581], [5.302, -8.565, 9.886], [1.178, -8.226, 10.044], [2.936, -10.446, 9.976], [6.175, -5.935, 10.016], [3.228, -5.888, 10.094], [1.68, -2.556, 10.173], [0.065, -2.027, 10.723], [1.461, -9.835, 10.765], [2.164, -7.057, 10.897], [4.726, -5.657, 11.048], [-0.63, -7.338, 11.3], [0.875, -5.867, 11.295], [4.055, -8.902, 11.333], [2.284, -4.271, 11.414], [3.396, -11.551, 11.315], [0.201, -8.706, 13.318], [5.559, -6.812, 13.291], [2.903, -7.681, 13.348], [2.264, -10.467, 13.367], [0.787, -5.823, 13.478], [1.255, -3.055, 13.444], [3.473, -5.062, 13.478], [4.538, -12.222, 13.5], [5.028, -9.606, 13.513], [4.193, -7.197, 15.558], [-0.603, -6.264, 15.632], [2.555, -2.592, 15.58], [-0.037, -3.556, 15.637], [1.544, -8.14, 15.569], [4.755, -4.479, 15.612], [3.684, -10.038, 15.584], [0.527, -0.825, 15.551], [2.158, -5.433, 15.622], [1.219, -9.545, 17.749], [4.417, -5.894, 17.779], [-0.364, -4.956, 17.793], [3.948, -8.617, 17.764], [-0.834, -7.694, 17.774], [2.356, -4.011, 17.77], [0.308, -2.13, 17.79], [1.889, -6.766, 17.769], [3.494, -11.353, 17.768], [5.02, -9.58, 19.941], [0.215, -8.7, 19.944], [3.413, -4.984, 19.942], [2.33, -10.476, 19.913], [5.56, -6.766, 19.967], [0.783, -5.835, 19.959], [2.886, -7.623, 19.906], [4.488, -12.241, 19.952], [1.288, -3.053, 19.987]]}, "structure_relaxed_in_r2scan": {"lattice_angstrom": [[-1.594, -8.284, 0.0], [6.377, -5.523, 0.0], [0.003, -2.046, 37.133]], "species": ["Si", "Si", "Nb", "Nb", "Si", "Si", "Si", "Si", "Nb", "N", "N", "Nb", "Nb", "Nb", "Si", "Si", "Si", "Si", "N", "N", "N", "N", "N", "N", "N", "Ga", "Ga", "Ga", "Ga", "Ga", "Ga", "Ga", "N", "N", "N", "N", "N", "N", "N", "Ga", "Ga", "Ga", "Ga", "Ga", "Ga", "Ga", "N", "N", "N", "N", "N", "N", "N", "Ga", "Ga", "Ga", "Ga", "Ga", "Ga", "Ga", "N", "N", "N", "N", "N", "N", "N", "Ga", "Ga", "Ga", "Ga", "Ga", "Ga", "Ga", "N", "N", "N", "N", "N", "N", "N", "Ga", "Ga", "Ga", "Ga", "Ga", "Ga", "Ga", "N", "N", "N", "N", "N", "N", "N", "Ga", "Ga", "Ga", "Ga", "Ga", "Ga", "Ga", "N", "N", "N", "N", "N", "N", "N", "Ga", "Ga", "Ga", "Ga", "Ga", "Ga", "Ga", "N", "N", "N", "N", "N", "N", "Ga", "Ga", "Ga", "Ga", "Ga", "Ga", "Ga", "N", "N", "N", "N", "N", "N", "N", "Si", "Si", "Si", "Si", "Nb", "N", "Nb", "Nb", "Si", "Si", "Nb", "Si", "Nb", "Nb", "Si", "Si", "Si", "Si", "Si", "Si", "Si", "Nb", "Nb", "Nb", "Si", "Si", "Si", "Si", "Si", "Si", "Nb", "Nb", "Nb", "Si", "Si", "Si", "Si", "Si", "Si", "Nb", "Nb", "Nb", "Si", "Si", "Si"], "cartesian_positions_angstrom": [[3.488, -7.878, -15.044], [-0.605, -4.174, -14.995], [1.518, -6.035, -15.09], [3.135, -10.693, -14.973], [4.087, -5.128, -14.907], [-1.024, -7.0, -14.976], [0.966, -8.771, -14.886], [2.231, -3.357, -15.093], [-0.04, -1.465, -14.835], [4.725, -5.778, -13.219], [1.638, -5.559, -12.997], [1.97, -2.171, -12.927], [4.663, -8.495, -12.904], [-0.381, -5.609, -12.874], [-1.535, -8.132, -12.56], [3.13, -6.125, -12.421], [1.952, -8.479, -12.376], [3.134, -10.566, -12.396], [3.218, -5.603, -10.721], [1.625, -2.744, -10.798], [6.354, -5.543, -10.724], [-0.036, -5.545, -10.675], [4.795, -8.274, -10.69], [3.173, -11.037, -10.644], [1.626, -8.263, -10.593], [0.024, -3.683, -10.169], [3.159, -3.704, -10.117], [0.006, -9.227, -10.07], [4.815, -6.487, -10.01], [4.781, -11.974, -10.045], [1.541, -6.417, -10.021], [3.251, -9.173, -9.952], [3.184, -3.704, -8.142], [0.009, -3.68, -8.142], [4.788, -6.447, -8.074], [-0.001, -9.207, -8.108], [4.775, -11.98, -8.09], [1.592, -6.439, -8.078], [3.198, -9.211, -8.032], [1.593, -2.774, -7.486], [-0.008, -5.508, -7.474], [3.176, -11.07, -7.46], [4.813, -8.294, -7.448], [-1.587, -8.29, -7.448], [3.188, -5.526, -7.455], [1.588, -8.284, -7.452], [3.184, -11.054, -5.506], [1.592, -8.286, -5.501], [-0.004, -5.521, -5.512], [4.79, -8.287, -5.497], [3.189, -5.525, -5.503], [1.598, -2.766, -5.521], [0.004, -0.004, -5.498], [3.186, -3.685, -4.869], [0.002, -9.212, -4.871], [4.783, -11.967, -4.872], [3.19, -9.208, -4.876], [1.59, -6.443, -4.873], [0.006, -3.684, -4.871], [4.784, -6.445, -4.869], [3.188, -3.682, -2.917], [0.0, -9.204, -2.917], [4.783, -11.965, -2.917], [3.188, -9.204, -2.917], [1.594, -6.443, -2.917], [0.0, -3.682, -2.917], [4.783, -6.443, -2.917], [3.188, -11.045, -2.277], [1.594, -8.284, -2.277], [0.0, -5.522, -2.277], [4.783, -8.284, -2.277], [3.188, -5.522, -2.277], [1.594, -2.761, -2.277], [0.0, 0.0, -2.277], [3.188, -11.045, -0.32], [1.594, -8.284, -0.32], [0.0, -5.522, -0.32], [4.783, -8.284, -0.32], [3.188, -5.522, -0.32], [1.594, -2.761, -0.32], [0.0, 0.0, -0.32], [3.188, -3.682, 0.32], [0.0, -9.204, 0.32], [4.783, -11.965, 0.32], [3.188, -9.204, 0.32], [1.594, -6.443, 0.32], [0.0, -3.682, 0.32], [4.783, -6.443, 0.32], [3.188, -3.682, 2.277], [0.0, -9.204, 2.277], [4.783, -11.965, 2.277], [3.188, -9.204, 2.277], [1.594, -6.443, 2.277], [0.0, -3.682, 2.277], [4.783, -6.443, 2.277], [3.188, -11.045, 2.917], [1.594, -8.284, 2.917], [0.0, -5.522, 2.917], [4.783, -8.284, 2.917], [3.188, -5.522, 2.917], [1.594, -2.761, 2.917], [0.0, 0.0, 2.917], [3.188, -11.041, 4.894], [1.593, -8.281, 4.871], [-0.007, -5.532, 4.886], [4.797, -8.288, 4.861], [3.189, -5.515, 4.879], [1.619, -2.761, 4.865], [0.002, 0.005, 4.877], [3.195, -3.681, 5.552], [-0.001, -9.211, 5.506], [4.767, -11.97, 5.521], [3.194, -9.185, 5.508], [1.603, -6.446, 5.493], [0.029, -3.673, 5.47], [4.784, -6.45, 5.494], [0.073, -3.684, 7.415], [4.785, -6.467, 7.422], [-0.015, -9.226, 7.448], [3.189, -9.136, 7.446], [1.591, -6.438, 7.475], [3.214, -3.691, 7.536], [-0.0, -5.503, 7.933], [1.624, -2.758, 8.179], [4.838, -8.301, 8.092], [1.546, -8.282, 8.094], [3.22, -5.562, 8.11], [6.356, -5.574, 8.118], [3.179, -10.949, 8.15], [4.76, -11.964, 7.55], [5.348, -8.545, 9.889], [1.195, -8.243, 10.024], [2.988, -10.451, 9.981], [6.175, -5.898, 10.006], [3.233, -5.886, 10.023], [1.706, -2.53, 10.181], [0.074, -1.998, 10.756], [1.495, -9.845, 10.794], [2.224, -7.084, 10.843], [4.696, -5.645, 11.028], [-0.61, -7.329, 11.289], [0.946, -5.952, 11.298], [4.045, -8.867, 11.347], [2.285, -4.291, 11.421], [3.352, -11.591, 11.314], [0.164, -8.725, 13.326], [5.54, -6.8, 13.281], [2.933, -7.697, 13.378], [2.246, -10.476, 13.348], [0.737, -5.815, 13.435], [1.195, -3.048, 13.402], [3.434, -5.066, 13.485], [4.497, -12.189, 13.462], [4.992, -9.614, 13.504], [4.172, -7.203, 15.554], [-0.617, -6.263, 15.619], [2.529, -2.597, 15.57], [-0.07, -3.543, 15.636], [1.532, -8.153, 15.57], [4.739, -4.483, 15.614], [3.657, -10.037, 15.586], [0.508, -0.819, 15.553], [2.112, -5.446, 15.62], [1.166, -9.551, 17.75], [4.397, -5.895, 17.787], [-0.42, -4.953, 17.79], [3.93, -8.612, 17.77], [-0.879, -7.693, 17.779], [2.319, -4.01, 17.78], [0.274, -2.137, 17.804], [1.875, -6.759, 17.763], [3.479, -11.348, 17.774], [4.978, -9.579, 19.972], [0.175, -8.702, 19.944], [3.423, -4.968, 19.948], [2.3, -10.482, 19.916], [5.509, -6.791, 20.011], [0.745, -5.833, 19.941], [2.837, -7.64, 19.889], [4.478, -12.231, 19.984], [1.26, -3.036, 20.018]]}}], "notes_on_the_results": {"known_limit": "This design's search didn't favour stoichiometric faces.", "notes": ["in cells 1 and 2 the two interfaces together hold much more N than the semiconductor's formula gives, as the search could add and remove atoms; a real contact with less N to draw on could have another barrier", "the chemical potentials given are in the middle of the range that the two crystals allow; the search could add or remove atoms at those, as if from a reservoir, and the interface energy includes what that gained; had the two crystals been their only source, with pure elements left over, the same cells would give about 2.3 J/m², or less if those elements reacted in turn", "at electron barriers under 0.29 eV the Fermi level is inside r²SCAN's own conduction band, whose electrons may hold the barrier up"]}, "run_times": ["structure search with the learned potential PET-MAD, 2 runs (181 to 189 atoms): 578 to 611 s each on 16 vCPUs (Intel Xeon).", "r²SCAN relaxation in our DFT code, 2 runs (181 to 189 atoms): 662 to 694 s each on 16 vCPUs (Intel Xeon).", "r²SCAN single point in our DFT code (189 atoms): 2,143 s on 16 vCPUs (Intel Xeon).", "r²SCAN single point in our DFT code (181 atoms): 188 s on 16 vCPUs (AMD EPYC)."]}